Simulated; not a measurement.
{"material": "amorphous SiO₂/largely crystalline HfO₂ with an oxide layer of 50% Dy and 50% Nd", "family": "dipole layers between amorphous silica and largely crystalline hafnia", "design": {"dopant": "Dy", "codopant": "Nd", "share": 50}, "added_cations_1e14_per_cm2": {"Dy": 3.63, "Nd": 3.63}, "method": "Learned potentials made this structure. NEP89 quenched the two films, and PET-MAD relaxed them, and then, with every mass set to 25 u, melted the middle of the stack at 5000 K, held it at 3200 K for 4.5 ps, cooled it to 1400 K in 9 ps and then to 100 K, and relaxed it. r²SCAN in our DFT code at 500 eV (PAW, Γ point, dipole correction) then relaxed it for up to 12 steps, towards 0.12 eV/Å. Atoms tagged 0 stayed where the potentials put them, and those tagged 2 moved as one body. The undoped stacks' and crystalline oxides' values were calculated beforehand in our DFT code, with the same PAW files. A threshold shift is the vacuum step of a blank, which is the same stack with a layer of HfO₂, less this stack's. The learned potential is poor for open 4f shells, so it melted Y in place of Dy, and only the DFT relaxation tells the two apart. There Dy is trivalent, with its 4f electrons held in the core, so their levels are left out of the gap. The learned potential is poor for open 4f shells, so it melted La in place of Nd, and only the DFT relaxation tells the two apart. There Nd is trivalent, with its 4f electrons held in the core, so their levels are left out of the gap.", "check_against_measurements": "This method missed its check: for six elements, differences between mean shifts were 0.32 V off, where 0.25 was allowed and predicting no change gives 0.44. That supports a large change's direction, and not its size. The other quantities are unchecked. Measured with Dy alone, in other stacks: about −0.25 V from a 1 nm cap, of which an unknown share reached the interface (Van Elshocht et al., Journal of Vacuum Science and Technology B 27, 209, 2009). No measured shift was compared for Nd.", "limits": "There is no silicon channel, gate metal or fixed charge, and the layer was put at the interface by hand. The potentials have no explicit long-range electrostatics. PET-MAD's energies favour large dipoles more than r²SCAN's do, so it probably exaggerates differences between layers. The slab's free faces can set its gap. The melt's height is fixed by an assumed volume for each oxide, which the added thickness mostly repeats.", "note": "This is one small glass. Its step scatters from glass to glass by 0.6 to 1.2 V, depending on the layer, so only the mean of many is a prediction. A state's shares are as our DFT code divides it among the atoms, and another division would give other shares.", "caution": "Some of these results are doubtful; see the notes after them.", "zero_of_the_shifts": "The blank only adds HfO₂ to HfO₂, which should shift nothing, yet its vacuum step lies 0.26 ± 0.05 V from that of the stack with no layer, for an unknown cause. So the zero of these shifts is unsure by about that much, and those from the blank were mostly more negative than the measured ones.", "threshold_shift_of_all_cells_V": {"mean": -0.592, "standard_error": 0.069, "cells": 128, "mean_from_the_stack_with_no_layer": -0.327}, "r2SCAN": {"vacuum_step_hafnia_less_silica_eV": -1.173, "slab_gap_eV": 4.033, "highest_filled_state_shares": {"O": 0.95, "Si": 0.01, "Hf": 0.03, "Nd": 0.01, "Dy": 0.01}, "lowest_empty_state_shares": {"O": 0.48, "Si": 0.01, "Hf": 0.35, "Nd": 0.16, "Dy": 0.01}, "threshold_shift_V": -0.667, "largest_force_left_eV_per_angstrom": 0.285, "dopants": {"Dy": {"effective_coordination_number": 4.93, "oxygen_bond_angstrom": 2.265, "share_of_its_oxygens_on_Si": 0.39, "share_of_its_oxygens_on_Hf": 0.61}, "Nd": {"effective_coordination_number": 4.67, "oxygen_bond_angstrom": 2.335, "share_of_its_oxygens_on_Si": 0.33, "share_of_its_oxygens_on_Hf": 0.72}}, "Si_O_Si_bridges": 42, "oxygens_on_one_Si": 12, "O_O_bonds": 0}, "structure_from_the_learned_potentials": {"cell_angstrom": [10.5, 10.5, 30.0], "elements": "O Si O Si O O Si Si O Si O Si O O O O Si O O O O Si Si O O O Si O O O O O Si O O O O Si O O O O Si O O Si Si Si O O O Si O O Si O O O O O O Si Si O O O O O Si Si Si Si O Hf O O Hf O O O Hf Hf O O O Hf O Hf O Hf O O Hf O O O O Hf O O O O O Hf Hf O O Hf Hf O O Hf Hf O Hf O O Hf O O O O O O O O Hf O Hf O Hf O O O O O O Hf O O O Hf Hf Hf O Nd O O Nd O O O Dy Dy Dy O Dy Nd O O Nd O O O", "tags": "00111000011111000101011110011001010101110110101111110011011000000000001111222222211212111121222212111111212122222222212111122221112212121111211111111111111111111111", "positions_angstrom": [[10.264, 2.8, 5.715], [2.263, 7.018, 7.26], [1.406, 2.917, 10.776], [7.042, 0.476, 12.503], [3.819, 7.662, 11.128], [3.798, 2.827, 8.505], [10.419, 5.594, 7.755], [8.931, 3.667, 6.224], [3.517, 6.931, 6.257], [2.029, 8.384, 17.398], [6.088, 2.291, 9.634], [4.472, 2.515, 9.918], [9.443, 2.346, 10.276], [6.295, 7.436, 12.308], [2.628, 7.058, 8.84], [5.298, 7.05, 8.08], [6.586, 6.3, 8.673], [5.635, 10.381, 13.15], [7.691, 7.498, 8.738], [8.673, 6.756, 11.003], [1.378, 5.684, 7.076], [4.944, 0.277, 14.588], [4.628, 7.173, 12.451], [0.509, 0.282, 11.221], [4.941, 1.806, 15.002], [4.754, 1.205, 6.563], [3.985, 2.627, 6.9], [6.912, 0.078, 10.918], [5.475, 2.983, 20.114], [5.816, 10.239, 8.534], [1.142, 0.468, 6.345], [4.337, 5.651, 12.654], [9.658, 3.0, 8.785], [4.236, 8.036, 13.781], [2.437, 2.69, 6.352], [8.2, 10.028, 13.134], [10.167, 6.987, 8.532], [7.207, 6.222, 11.553], [3.929, 3.564, 11.004], [5.955, 10.06, 15.642], [7.506, 3.908, 5.438], [1.319, 8.217, 10.791], [5.865, 0.652, 9.865], [3.308, 9.922, 7.655], [2.3, 3.698, 13.027], [5.055, 7.336, 6.493], [0.519, 9.498, 10.185], [9.038, 7.539, 9.606], [6.395, 5.777, 10.198], [7.154, 2.027, 12.843], [9.478, 9.025, 10.041], [2.408, 4.031, 11.457], [1.452, 8.335, 6.752], [1.031, 9.946, 8.752], [2.465, 7.085, 10.444], [4.305, 0.934, 10.387], [5.306, 8.948, 6.27], [2.082, 5.563, 10.954], [7.382, 5.099, 12.653], [5.923, 6.235, 5.628], [10.247, 4.506, 8.937], [1.723, 9.815, 7.33], [6.281, 4.722, 6.199], [6.855, 5.044, 7.688], [4.933, 3.802, 6.271], [8.547, 2.899, 7.607], [9.44, 5.187, 6.534], [0.447, 2.175, 8.2], [0.943, 2.064, 6.631], [4.836, 10.209, 7.228], [2.973, 8.739, 14.573], [0.204, 1.941, 11.282], [10.458, 3.788, 15.363], [9.313, 7.389, 16.714], [0.751, 6.421, 24.499], [0.745, 8.862, 24.56], [9.5, 2.474, 24.138], [2.496, 6.47, 22.54], [4.246, 6.419, 24.497], [2.497, 1.222, 22.556], [2.496, 7.716, 24.129], [1.397, 2.744, 14.647], [8.698, 5.399, 16.06], [9.497, 9.195, 22.747], [2.371, 5.291, 18.714], [5.999, 2.474, 24.138], [4.065, 5.541, 20.732], [6.161, 0.942, 20.371], [8.625, 1.07, 16.032], [9.674, 4.079, 17.385], [5.994, 6.474, 22.539], [9.462, 3.825, 19.639], [0.75, 5.057, 23.022], [2.497, 3.94, 22.741], [7.748, 8.862, 24.562], [0.748, 3.619, 24.557], [8.297, 7.664, 20.117], [9.497, 7.718, 24.131], [7.717, 10.136, 20.875], [9.407, 9.053, 17.914], [7.791, 2.27, 20.734], [0.937, 7.297, 16.911], [0.77, 0.876, 15.24], [6.626, 5.354, 16.647], [4.247, 10.309, 23.038], [0.456, 0.069, 20.88], [9.5, 6.47, 22.543], [10.212, 0.616, 17.076], [7.749, 10.31, 23.041], [5.999, 3.945, 22.743], [7.749, 1.177, 24.515], [2.498, 2.472, 24.138], [0.747, 10.309, 23.039], [9.501, 3.94, 22.739], [7.751, 5.056, 23.02], [0.751, 1.175, 24.515], [4.246, 8.861, 24.558], [9.458, 9.3, 19.916], [4.249, 1.175, 24.514], [9.386, 0.771, 19.054], [2.799, 3.765, 15.552], [10.442, 2.114, 12.877], [0.836, 5.228, 20.94], [5.999, 9.199, 22.751], [7.751, 3.619, 24.553], [5.998, 1.226, 22.556], [5.997, 7.717, 24.129], [7.737, 3.491, 17.698], [9.583, 6.046, 20.3], [3.12, 8.178, 16.139], [4.247, 5.056, 23.022], [2.496, 9.195, 22.747], [7.712, 5.303, 20.957], [9.498, 1.221, 22.557], [9.706, 5.924, 18.301], [7.746, 6.422, 24.493], [6.504, 5.695, 18.721], [3.792, 3.897, 19.367], [1.517, 9.911, 17.634], [4.534, 10.29, 20.867], [4.247, 3.618, 24.554], [9.705, 1.99, 20.527], [2.216, 6.55, 20.255], [7.194, 3.911, 19.604], [9.276, 8.502, 15.045], [8.532, 3.578, 13.883], [7.228, 7.364, 16.435], [1.538, 8.624, 13.923], [4.857, 3.917, 13.946], [2.617, 2.365, 19.542], [5.044, 5.8, 15.533], [4.667, 4.192, 17.639], [10.356, 9.995, 13.785], [7.069, 8.553, 14.559], [6.623, 1.66, 16.577], [6.751, 3.709, 15.35], [3.181, 5.547, 16.615], [2.55, 0.225, 19.775], [6.034, 0.816, 18.47], [2.856, 7.988, 18.802], [6.125, 7.278, 20.32], [0.288, 2.418, 17.613], [0.427, 7.726, 20.226], [3.405, 10.306, 14.599]]}, "structure_after_r2SCAN": {"cell_angstrom": [10.5, 10.5, 30.0], "elements": "O Si O Si O O Si Si O Si O Si O O O O Si O O O O Si Si O O O Si O O O O O Si O O O O Si O O O O Si O O Si Si Si O O O Si O O Si O O O O O O Si Si O O O O O Si Si Si Si O Hf O O Hf O O O Hf Hf O O O Hf O Hf O Hf O O Hf O O O O Hf O O O O O Hf Hf O O Hf Hf O O Hf Hf O Hf O O Hf O O O O O O O O Hf O Hf O Hf O O O O O O Hf O O O Hf Hf Hf O Nd O O Nd O O O Dy Dy Dy O Dy Nd O O Nd O O O", "tags": "00111000011111000101011110011001010101110110101111110011011000000000001111222222211212111121222212111111212122222222212111122221112212121111211111111111111111111111", "positions_angstrom": [[10.264, 2.8, 5.715], [2.263, 7.018, 7.26], [1.518, 2.922, 10.796], [7.235, 0.611, 12.432], [3.877, 7.674, 11.06], [3.798, 2.827, 8.505], [10.419, 5.594, 7.755], [8.931, 3.667, 6.224], [3.517, 6.931, 6.257], [2.564, 8.854, 17.356], [6.147, 2.339, 9.524], [4.549, 2.558, 9.888], [9.502, 2.354, 10.272], [6.346, 7.5, 12.202], [2.628, 7.058, 8.84], [5.298, 7.05, 8.08], [6.586, 6.3, 8.673], [5.755, 10.701, 13.019], [7.691, 7.498, 8.738], [8.703, 6.726, 10.973], [1.378, 5.684, 7.076], [5.253, 0.596, 14.516], [4.687, 7.305, 12.422], [0.588, 0.29, 11.19], [5.312, 2.124, 14.962], [4.754, 1.205, 6.563], [3.985, 2.627, 6.9], [7.084, 0.217, 10.838], [6.275, 3.367, 19.826], [5.816, 10.239, 8.534], [1.142, 0.468, 6.345], [4.312, 5.827, 12.804], [9.658, 3.0, 8.785], [4.369, 8.345, 13.627], [2.437, 2.69, 6.352], [8.291, 10.088, 13.107], [10.167, 6.987, 8.532], [7.214, 6.261, 11.504], [4.068, 3.658, 10.956], [6.334, 10.359, 15.499], [7.506, 3.908, 5.438], [1.346, 8.195, 10.798], [5.951, 0.704, 9.83], [3.308, 9.922, 7.655], [2.534, 3.632, 13.037], [5.055, 7.336, 6.493], [0.554, 9.48, 10.193], [9.05, 7.551, 9.594], [6.395, 5.758, 10.182], [7.438, 2.159, 12.785], [9.506, 9.022, 10.05], [2.546, 4.031, 11.483], [1.452, 8.335, 6.752], [1.031, 9.946, 8.752], [2.502, 7.075, 10.447], [4.415, 0.995, 10.41], [5.306, 8.948, 6.27], [2.147, 5.558, 10.997], [7.359, 5.125, 12.6], [5.923, 6.235, 5.628], [10.247, 4.506, 8.937], [1.723, 9.815, 7.33], [6.281, 4.722, 6.199], [6.855, 5.044, 7.688], [4.933, 3.802, 6.271], [8.547, 2.899, 7.607], [9.44, 5.187, 6.534], [0.447, 2.175, 8.2], [0.943, 2.064, 6.631], [4.836, 10.209, 7.228], [3.205, 9.131, 14.465], [0.292, 1.943, 11.237], [10.744, 4.174, 14.99], [9.745, 7.836, 16.677], [1.565, 6.864, 24.303], [1.56, 9.306, 24.364], [10.315, 2.918, 23.942], [3.311, 6.913, 22.344], [5.06, 6.863, 24.301], [3.312, 1.665, 22.36], [3.311, 8.159, 23.933], [1.838, 3.095, 14.878], [9.174, 5.885, 15.906], [10.311, 9.638, 22.551], [3.246, 5.829, 18.498], [6.814, 2.918, 23.942], [4.864, 5.944, 20.555], [6.942, 1.346, 20.168], [9.193, 1.278, 15.802], [10.235, 4.512, 17.044], [6.808, 6.917, 22.343], [10.265, 4.196, 19.422], [1.564, 5.5, 22.826], [3.312, 4.383, 22.545], [8.563, 9.306, 24.366], [1.562, 4.062, 24.36], [9.09, 8.105, 19.856], [10.312, 8.161, 23.934], [8.55, 10.59, 20.684], [9.993, 9.607, 17.745], [8.576, 2.677, 20.602], [1.39, 7.842, 16.94], [1.26, 1.129, 15.096], [7.177, 5.655, 16.526], [5.062, 10.752, 22.842], [1.29, 0.513, 20.696], [10.315, 6.913, 22.347], [10.816, 0.996, 16.894], [8.563, 10.754, 22.844], [6.814, 4.388, 22.547], [8.563, 1.62, 24.319], [3.313, 2.915, 23.942], [1.562, 10.752, 22.843], [10.316, 4.384, 22.543], [8.566, 5.5, 22.824], [1.566, 1.618, 24.319], [5.06, 9.304, 24.362], [10.245, 9.757, 19.738], [5.063, 1.618, 24.318], [10.264, 1.32, 18.882], [3.234, 4.39, 15.464], [10.443, 2.108, 12.793], [1.648, 5.668, 20.729], [6.813, 9.642, 22.555], [8.566, 4.062, 24.357], [6.813, 1.669, 22.36], [6.811, 8.16, 23.933], [8.419, 3.806, 17.514], [10.386, 6.492, 20.085], [3.543, 8.554, 16.02], [5.062, 5.499, 22.825], [3.311, 9.638, 22.551], [8.531, 5.741, 20.757], [10.313, 1.664, 22.361], [10.289, 6.265, 18.099], [8.56, 6.865, 24.297], [7.07, 5.913, 18.628], [4.644, 4.37, 19.059], [2.13, 10.408, 17.604], [5.293, 10.749, 20.679], [5.062, 4.061, 24.358], [10.504, 2.464, 20.406], [3.028, 7.0, 20.095], [8.039, 4.28, 19.451], [9.5, 8.705, 14.935], [8.891, 3.724, 13.578], [7.667, 7.768, 16.69], [1.729, 9.047, 13.927], [5.346, 4.201, 13.911], [3.451, 2.861, 19.233], [5.806, 6.354, 15.248], [5.358, 4.644, 17.23], [10.465, 10.362, 13.766], [7.264, 8.607, 14.628], [7.192, 1.928, 16.323], [7.303, 3.975, 15.216], [3.866, 6.155, 16.369], [3.328, 0.709, 19.601], [6.832, 1.156, 18.283], [3.514, 8.523, 18.692], [6.943, 7.576, 20.112], [1.023, 2.914, 17.032], [1.179, 8.153, 20.028], [3.711, 10.663, 14.588]]}, "notes_on_the_results": {"known_limit": "Where our DFT code holds a lanthanide's 4f shell in the core, it uses pslibrary's PAW files with an added f projector. That projector was set by agreement with VASP, so a repeat in VASP isn't wholly independent. "}, "run_times": ["melt and quench of 2 cells with the learned potential PET-MAD, 64 runs (164 atoms): 3,372 to 6,911 s each on 4 vCPUs (AMD EPYC).", "r²SCAN relaxation in our DFT code, 128 runs (164 atoms): 130 to 1,704 s each on 16 vCPUs (AMD EPYC, Intel Xeon).", "HSE06 single point in our DFT code, 4 runs (164 atoms): 450 to 790 s each on 16 vCPUs (AMD EPYC)."]}